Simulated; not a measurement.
{"formula": "PtP2", "space_group": "Pa-3", "property": "infrared spectrum", "method": {"name": "r²SCAN, from the harmonic vibrations at Γ and the Born charges", "program": "dft", "known_error": "In our tests of r²SCAN on 200 measured infrared and Raman lines of 41 crystals, half of the frequencies were within 1.6% and nine in ten within 7%, soft ones worst, but no intensity was compared with a measurement."}, "notes": ["By symmetry, the optical modes are Ag + Eg + 3Tg, seen in Raman spectra alone; 5Tu, seen in infrared spectra alone; and 2Au + 2Eu, seen in neither.", "The lines are at their harmonic, transverse frequencies. Stability away from Γ wasn't calculated. Only some are described one by one, mostly the strongest. Intensities are areas, averaged over directions and for a mole of the formula as it's written. A relative one has the largest as 100, and is null where symmetry forbids the line. Only the main shares of the kinetic energy are given. A line with no motion named may still stretch bonds.", "The values leave out spin–orbit coupling.", "The remaining notes are on the crystal's structure and ground state.", "The gap in r²SCAN is typically 20 to 30% too narrow, by our tests."], "caution": "Some of these results are doubtful; see the notes after them.", "structure": {"cell": {"a": 5.725}, "sites": [["Pt", "4a", 0, 0, 0], ["P", "8c", 0.3901, 0.3901, 0.3901]], "relaxed_in": "r²SCAN", "starting_structure": "a measured one from the Crystallography Open Database"}, "values": {"infrared_active_lines": 5, "strongest_line_cm-1": 299, "its_intensity_km_per_mol": 378, "total_intensity_km_per_mol": 742, "highest_polar_longitudinal_frequency_cm-1": 384, "lines": [{"frequency_cm-1": 129, "symmetry": "Au", "relative_intensity": null, "raman_active": false, "kinetic_energy": "Pt 90%"}, {"frequency_cm-1": 299, "symmetry": "Tu", "relative_intensity": 100, "raman_active": false, "kinetic_energy": "P 86%"}, {"frequency_cm-1": 353, "symmetry": "Tu", "relative_intensity": 86, "raman_active": false, "kinetic_energy": "P 83%, Pt 17%"}, {"frequency_cm-1": 383, "symmetry": "Tu", "relative_intensity": 7, "raman_active": false, "kinetic_energy": "P 97%"}, {"frequency_cm-1": 508, "symmetry": "Tg", "relative_intensity": null, "raman_active": true, "kinetic_energy": "P 100%", "motion": "stretches P–P"}], "all_absorbing_lines_cm-1": [136, 172, 299, 353, 383], "their_relative_intensities": [2, 2, 100, 86, 7]}, "ground_state": {"method": "r²SCAN", "program": "dft", "energy_above_hull_meV_per_atom": 0, "magnetic_order": "none"}, "notes_on_the_results": {"notes": ["The second strongest line, at 353 cm⁻¹, is 86% as strong as the strongest, so a small error could make them change places.", "The Born charges, as means over directions and each element's atoms, are −3.37 for Pt and 1.68 for P. A flat surface's strongest phonon polariton, at which the permittivity is −1, lies at 363 cm⁻¹.", "The remaining notes are on the crystal's structure and ground state.", "Learned potentials relaxed some other structures of this formula and put them higher, and DFT didn't calculate them, so one may still be lower."]}, "run_times": {"this_property": ["r²SCAN DFPT Γ-point phonons, permittivity and Born charges with their ground state (12 atoms, 5×5×5 k-mesh, 8×8×8 k-mesh for the field's response in a reduced basis): 2.5 min on 16 vCPUs (AMD EPYC)."]}}